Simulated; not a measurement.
{"material": "amorphous Si₁₀Te₉₀", "nominal_atomic_percent": {"Si": 10.0, "Te": 90.0}, "how_its_cells_were_made": "A learned potential (a NEP) cooled 6 melts of about 100 atoms (starting temperature 1200 K) at 0.7 K/ps, under 0.3 GPa, and another, PET-MAD, annealed them. VASP, in r²SCAN+rVV10 without spin, then relaxed each glass's atoms and volume at 0 K. The melts were cooled under a load, which was chosen to bring six trial glasses near their measured densities. So fast a quench leaves more disorder than a real glass has, and the composition may really crystallise or unmix.", "cells": 6, "density": {"method": "The volume that VASP's r²SCAN+rVV10 gave after the learned potential's quench.", "known_error": "It was about 4% under the measured density in 32 chalcogenide glasses and films.", "g_per_cm3": 5.34}, "thermal_conductivity": {"method": "Calculated by the harmonic theory of Allen and Feldman, in r²SCAN+rVV10 without spin, by our plane-wave PAW DFT code. That relaxed each cell's atoms again at its volume, to 0.003 eV/Å, and found its force constants by perturbation theory, at 300 eV and Γ. They were interpolated to 4×4×4 wavevectors. The long-ranged forces of the Born charges are left out in every cell, and the levels there are smeared by 0.05 eV. A mode's diffusivity sums its couplings to the others by the heat flux, and we gave that sum's delta function a Gaussian's standard deviation of 0.26 to 0.27 meV, which is four spacings of the lower half of the modes. The modes have Bose–Einstein statistics, and the structure is frozen at every temperature. Anharmonicity, the long free paths of sound waves, any electrons' heat and a film's interfaces are left out.", "known_error": "It usually reads low, and it failed its check on changes. For about 35 chalcogenide glasses and films at room temperature, it gave a median of about 0.75 of the measured value, and 0.6 to 1.15 for eight in ten. Most bulk selenides read about 0.7, as did Ge₂Sb₂Te₅, the best-measured film, while one laboratory's films and two Te-rich glasses mostly read high. It followed the changes among bulk Ge–Ga–Se glasses, but among like tellurides it did worse than assuming none. Other temperatures are unchecked, and many such glasses soften or crystallise below 600 K.", "numerical_tests": "In tests on about ten chalcogenide cells, another k-point moved the value at 300 K by up to 4%, and the recommended 500 eV by about 1% at most. Leaving out the Born charges' forces lowered it by 2 to 6%. VASP's force constants, with our own sum, gave 7% more in one cell. Twice the atoms moved GeSe₂'s by −1 ± 3%.", "cautions": ["Some of these results are doubtful; see the notes after them."], "at_300_k_w_per_m_k": 0.125, "its_standard_error_over_the_cells": 0.003, "by_cell_at_300_k_w_per_m_k": {"1": 0.126, "2": 0.13, "3": 0.131, "4": 0.13, "5": 0.116, "6": 0.119}, "thermal_diffusivity_at_300_k_mm2_per_s": 0.115, "by_temperature_w_per_m_k": {"100 K": 0.119, "150 K": 0.123, "200 K": 0.124, "250 K": 0.125, "300 K": 0.125, "400 K": 0.126, "500 K": 0.126, "600 K": 0.126}, "notes_on_the_results": {"cautions": ["In cell 3, some interpolated modes away from Γ are imaginary, and are left out.", "Cell 1: Its response to a field was very uneven, or off by over 10% by the program's estimate, so it was run again without the field.", "Cell 3: Its response to a field was very uneven, or off by over 10% by the program's estimate, so it was run again without the field."]}}, "minimum_thermal_conductivity": {"method": "Cahill and Pohl's formula, for comparison, with the speeds of sound from Voigt's averages of VASP's r²SCAN+rVV10 elastic constants. For those a learned potential proposed how the ions follow a strain.", "known_error": "It reads high. For about 35 chalcogenides, the value at 300 K was a median 1.3 times the measured one, and 1.1 to 2.1 for eight in ten. Such cells' Young's moduli average about 14% under the measured ones, so the speeds are probably a little low.", "longitudinal_and_transverse_speeds_km_per_s": [2.11, 1.14], "at_300_k_w_per_m_k": 0.22, "at_high_temperature_w_per_m_k": 0.22}, "thermodynamics": {"method": "Our harmonic sums over the same r²SCAN+rVV10 modes of our DFT code, at constant volume.", "known_error": "They weren't checked against measurements. They leave out anharmonicity, expansion, the glass transition and the configurational entropy.", "heat_capacity_j_per_g_k": {"100 K": 0.169, "150 K": 0.188, "200 K": 0.197, "250 K": 0.202, "300 K": 0.204, "400 K": 0.208, "500 K": 0.209, "600 K": 0.21}, "vibrational_entropy_at_300_k_j_per_k_and_mole_of_atoms": 49.2, "zero_point_energy_mev_per_atom": 20.3}, "vibrations": {"method": "Our sums over the same harmonic r²SCAN+rVV10 modes and Allen–Feldman diffusivities of our DFT code, with the cells pooled. A participation ratio is 1 where all atoms share a mode's energy equally.", "known_error": "They weren't checked against measurements. In four cells of various glasses, VASP's wavenumbers agreed within about 5 cm⁻¹ (root mean square). So small a cell describes the lowest band poorly, and overstates a localised mode's participation ratio.", "columns": ["per cent of the modes", "their mean diffusivity in mm²/s", "per cent of the conductivity at 300 K", "their mean participation ratio at Γ"], "by_wavenumber_per_cm": {"0 to 50": [26.5, 0.256, 61.1, 0.46], "50 to 100": [35.3, 0.106, 33.4, 0.38], "100 to 150": [16.3, 0.026, 3.7, 0.15], "150 to 200": [12.0, 0.015, 1.6, 0.1], "200 to 250": [0.4, 0.0, 0.0, 0.04], "250 to 300": [0.5, 0.0, 0.0, 0.02], "300 to 350": [5.2, 0.003, 0.1, 0.03], "350 to 400": [3.6, 0.003, 0.1, 0.03], "400 to 450": [0.1, 0.0, 0.0, 0.02], "450 to 500": [0.3, 0.0, 0.0, 0.02]}}, "run_times": ["r²SCAN+rVV10 relaxation, perturbation theory with a field and Allen–Feldman sums in our DFT code, 2 runs (100 atoms): 3,231 to 3,395 s each on 16 vCPUs (AMD EPYC).", "r²SCAN+rVV10 relaxation, perturbation theory and Allen–Feldman sums in our DFT code, 6 runs (100 atoms): 2,984 to 3,436 s each on 16 vCPUs (AMD EPYC)."]}